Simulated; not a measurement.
{"formula": "InAl7N8", "space_group": "Cm", "property": "a dopant's or impurity's charge states, levels and formation energy", "of": {"defect": "Pt on Al's site", "site": ["Al", "2a", 0.0872, 0, 0.6678]}, "series": ["Guests on Al's site in InAl7N8 (Cm)", "Pt on Al's site in different crystals"], "results": {"r²SCAN": {"method": {"name": "r²SCAN supercell at one k-point, searched from several starting structures in PBEsol, corrected for its size, and set against HSE06's band edges, with the energies of the states that are stable or nearly so from a larger supercell of 128 atoms", "program": "VASP 6.6.1 for the supercells and the alignment of the band edges, and our DFT code for the host's permittivities, gap in HSE06 and competing phases, with our own scripts for the search, the relaxations and the size correction", "known_error": "As it's run here, against 33 measured levels of 4d and 5d metals on a site (21 in Si or Ge), this method was 0.18 eV off on average, or 14% of the gap (35% at worst), and mostly too high, where guessing mid-gap is 26% off. Any that it didn't find in the gap (5) count as at its edge. That passed our mark. The tests of the method as it's run here weren't blind: the calculation, and our rules for which values count, were refined after results on those cases had been seen, though nothing was fitted to them. Formation energies were checked only for 8 interstitial 3d metals in Si, and were 0.43 eV (16%) from measured ones on average, and mostly too low.", "formation_energies": "They are VASP's, all lowered by 0.05 eV, which is our DFT code's difference from it on single points at a charge of 0, each with its own elements. That is because VASP's PAW files here are lighter."}, "values": {"host_band_gap_in_HSE06_eV": 4.53, "stable_charges": [2, 1, 0, -1, -2, -3], "transition_levels": [{"charges": "+2/+1", "above_valence_band_eV": 0.61, "below_conduction_band_eV": 3.92}, {"charges": "+1/0", "above_valence_band_eV": 1.52, "below_conduction_band_eV": 3.01}, {"charges": "0/-1", "above_valence_band_eV": 2.64, "below_conduction_band_eV": 1.89}, {"charges": "-1/-2", "above_valence_band_eV": 3.3, "below_conduction_band_eV": 1.23}, {"charges": "-2/-3", "above_valence_band_eV": 4.11, "below_conduction_band_eV": 0.42}], "formation_energy_with_fermi_level_at_valence_band_top_eV": {"+3": 4.13, "+2": 4.12, "+1": 4.73, "0": 6.25, "-1": 8.89, "-2": 12.19, "-3": 16.3}, "formation_energy_with_fermi_level_in_mid_gap_eV": 6.25, "growth_for_these_energies": {"chemical_potentials_from_elements_at_0_K_eV": {"Pt": -1.88, "Al": -3.06}, "in_equilibrium_with": ["the phases into which the crystal would decompose, in its place", "elemental In", "solid InN from the Materials Project", "solid PtIn₄ from our own calculations", "solid AlN from the Materials Project"]}, "unpaired_electrons": {"+2": 1, "+1": 2, "0": 3, "-1": null, "-2": 1, "-3": 0}, "capture_of_a_carrier": {"charge_before": -1, "captures": "hole", "zero_phonon_line_eV": 2.64, "relaxation_energy_eV": 0.54, "mean_phonon_energy_meV": 70, "huang_rhys_factor": 7.6, "classical_barrier_to_nonradiative_capture_eV": 2.07, "emission_peak_if_radiative_eV": 2.11, "emission_width_at_300_K_eV": 0.49}}, "bader_charges": {"method": "Bader's partition of r²SCAN's density in our DFT code, on VASP's structures and spins, in units of e. They are usually much smaller than formal charges.", "by_the_cell's_charge": {"+2": {"guest": 1.0, "atom_that_it_replaces": 2.49, "nearest_neighbours": [{"element": "N", "count": 4, "mean_charge": -1.75, "in_the_perfect_crystal": -2.44}]}, "+1": {"guest": 0.82, "atom_that_it_replaces": 2.49, "nearest_neighbours": [{"element": "N", "count": 4, "mean_charge": -1.88, "in_the_perfect_crystal": -2.44}]}, "0": {"guest": 0.63, "atom_that_it_replaces": 2.49, "nearest_neighbours": [{"element": "N", "count": 4, "mean_charge": -2.0, "in_the_perfect_crystal": -2.44}]}, "−1": {"guest": 0.33, "atom_that_it_replaces": 2.49, "nearest_neighbours": [{"element": "N", "count": 4, "mean_charge": -2.1, "in_the_perfect_crystal": -2.44}]}, "−2": {"guest": -0.12, "atom_that_it_replaces": 2.49, "nearest_neighbours": [{"element": "N", "count": 3, "mean_charge": -2.11, "in_the_perfect_crystal": -2.42}]}, "−3": {"guest": -0.56, "atom_that_it_replaces": 2.49, "nearest_neighbours": [{"element": "Al", "count": 1, "mean_charge": 2.49, "in_the_perfect_crystal": 2.5}, {"element": "N", "count": 2, "mean_charge": -2.1, "in_the_perfect_crystal": -2.38}]}}}, "second_code": {"method": "Our DFT code repeated the stable states in r²SCAN as single points on VASP's structures and spins, with its own PAW files and its own energies of the elements. It then searched each for a lower electronic state, with the spin free and the atoms held. The structures, the band edges, any change in a larger supercell and any hydrogen-like estimate are taken from the first calculation, so those aren't checked.", "levels_above_valence_band": {"(+2/+1)": {"VASP_eV": 0.61, "dft_eV": 0.64, "difference_as_percent_of_the_gap": 0.7}, "(+1/0)": {"VASP_eV": 1.52, "dft_eV": 1.54, "difference_as_percent_of_the_gap": 0.5}, "(0/−1)": {"VASP_eV": 2.64, "dft_eV": 2.65, "difference_as_percent_of_the_gap": 0.3}, "(−1/−2)": {"VASP_eV": 3.3, "dft_eV": 3.3, "difference_as_percent_of_the_gap": -0.1}, "(−2/−3)": {"VASP_eV": 4.11, "dft_eV": 4.1, "difference_as_percent_of_the_gap": -0.2}}, "formation_energy_from_the_elements_in_mid_gap": {"VASP_eV": 7.48, "dft_eV": 7.43, "difference_as_percent": -0.6}, "search_by_charge": {"+2": "It found no state more than 0.05 eV lower.", "+1": "It found no state more than 0.05 eV lower.", "0": "It found no state more than 0.05 eV lower.", "−1": "It found no state more than 0.05 eV lower.", "−2": "It found no state more than 0.05 eV lower.", "−3": "It found no state more than 0.05 eV lower."}}, "g0w0": {"method": "Our DFT code ran G₀W₀ from r²SCAN, without spin–orbit coupling, on the host's own cell, with a k-mesh of 3×3×3, and on the defect's closed shells, with the supercell's 64 sites and one k-point. A closed shell's quasiparticle gives the level with the atoms held, and our own code corrects that for the cell's size, taking its charge as a point. VASP's energy of the relaxation that follows is added where an electron leaves, and subtracted where one arrives. A level that takes several electrons at once is the mean of its steps. These levels weren't converged in the cell's size or checked against measurements, and a d or f level can depend strongly on the functional from which G₀W₀ starts.", "host's_gap_eV": 5.17, "levels": {"(−2/−3)": {"r²SCAN's_level_as_percent_of_HSE06's_gap": 91, "G₀W₀'s_level_above_its_valence_band_eV": 4.29, "as_percent_of_its_gap": 83, "steps": [{"from_charge": -3, "to_charge": -2, "G₀W₀'s_level_with_the_atoms_held_eV": 3.27, "r²SCAN's_relaxation_energy_eV": 0.88, "change_in_a_larger_supercell_eV": 0.14}]}}}}, "HSE06": {"method": {"name": "HSE06 supercell at one k-point, with the atoms relaxed from where r²SCAN left them after a search in PBEsol, and corrected for its size, with r²SCAN's changes of energy in a larger supercell of 128 atoms", "program": "Our DFT code, after the semilocal runs in VASP 6.6.1, with our own scripts for the search, the relaxations and the size correction", "known_error": "As it's run here, against 33 measured levels of 4d and 5d metals on a site (21 in Si or Ge), this method was 0.12 eV off on average, or 10% of the gap (32% at worst), and mostly too high, where guessing mid-gap is 26% off. Any that it didn't find in the gap (6) count as at its edge. That passed our mark. The tests of the method as it's run here weren't blind: the calculation, and our rules for which values count, were refined after results on those cases had been seen, though nothing was fitted to them."}, "values": {"host_band_gap_eV": 4.54, "stable_charges": [2, 1, 0, -1, -2, -3], "transition_levels": [{"charges": "+2/+1", "above_valence_band_eV": 0.39, "below_conduction_band_eV": 4.15}, {"charges": "+1/0", "above_valence_band_eV": 1.32, "below_conduction_band_eV": 3.22}, {"charges": "0/-1", "above_valence_band_eV": 2.44, "below_conduction_band_eV": 2.1}, {"charges": "-1/-2", "above_valence_band_eV": 3.22, "below_conduction_band_eV": 1.32}, {"charges": "-2/-3", "above_valence_band_eV": 4.05, "below_conduction_band_eV": 0.49}], "capture_of_a_carrier": {"charge_before": -1, "captures": "hole", "zero_phonon_line_eV": 2.44, "relaxation_energy_eV": 0.55, "mean_phonon_energy_meV": 74, "huang_rhys_factor": 7.4, "classical_barrier_to_nonradiative_capture_eV": 1.63, "emission_peak_if_radiative_eV": 1.89, "emission_width_at_300_K_eV": 0.5}}}, "DD-RSH-CAM": {"method": {"name": "DD-RSH-CAM supercell at one k-point, with the atoms relaxed from where r²SCAN left them after a search in PBEsol, and corrected for its size, with r²SCAN's changes of energy in a larger supercell of 128 atoms", "program": "Our DFT code, after the semilocal runs in VASP 6.6.1, with our own scripts for the search, the relaxations and the size correction", "known_error": "As it's run here, against 31 measured levels of 4d and 5d metals on a site (21 in Si or Ge), this method was 0.17 eV off on average, or 13% of the gap (32% at worst), and mostly too high, where guessing mid-gap is 25% off. Any that it didn't find in the gap (6) count as at its edge. That passed our mark. It gave no value for 2 more. The tests of the method as it's run here weren't blind: the calculation, and our rules for which values count, were refined after results on those cases had been seen, though nothing was fitted to them."}, "values": {"host_band_gap_eV": 5.22, "stable_charges": [3, 2, 1, 0, -1, -2, -3], "transition_levels": [{"charges": "+3/+2", "above_valence_band_eV": 0.07, "below_conduction_band_eV": 5.15}, {"charges": "+2/+1", "above_valence_band_eV": 0.71, "below_conduction_band_eV": 4.51}, {"charges": "+1/0", "above_valence_band_eV": 1.66, "below_conduction_band_eV": 3.56}, {"charges": "0/-1", "above_valence_band_eV": 2.94, "below_conduction_band_eV": 2.28}, {"charges": "-1/-2", "above_valence_band_eV": 3.76, "below_conduction_band_eV": 1.45}, {"charges": "-2/-3", "above_valence_band_eV": 4.61, "below_conduction_band_eV": 0.61}], "capture_of_a_carrier": {"charge_before": -1, "captures": "hole", "zero_phonon_line_eV": 2.94, "relaxation_energy_eV": 0.56, "mean_phonon_energy_meV": 75, "huang_rhys_factor": 7.5, "classical_barrier_to_nonradiative_capture_eV": 2.5, "emission_peak_if_radiative_eV": 2.37, "emission_width_at_300_K_eV": 0.51}}}}, "agreement": "The functionals r²SCAN, HSE06 and DD-RSH-CAM agree that this defect can turn positive (a donor level) or negative (an acceptor level), but not on its charges: in r²SCAN and HSE06 it is stable at a charge of +2, +1, 0, −1, −2 and −3; in DD-RSH-CAM at +3, +2, +1, 0, −1, −2 and −3. A level counts here however deep it is, and needn't dope the crystal. Of the levels that can be compared, (+2/+1) differs most: r²SCAN, HSE06 and DD-RSH-CAM put it 13%, 9% and 14% of the way up their gaps, and differ by 5% of the gap. These results aren't independent: the hybrids start from r²SCAN's structures and spins, or from each other's, and try no other charge, and r²SCAN takes HSE06's band edges.", "formation_energy_from_the_elements_in_mid_gap": {"about": "The guest comes from its element at 0 K, and any atom that it replaces returns to its own, so no compound limits their chemical potentials. The Fermi level is in the middle of HSE06's gap, and each method has its own lowest charge there. The elements have r²SCAN's structures and magnetic orders in each method, but for weak moments and moves worth under 0.05 eV, and any change that r²SCAN found in a larger supercell is added in each. Unless it's noted otherwise, the r²SCAN and rev-vdW-DF2 values are VASP's, shifted by our DFT code's difference from it on single points in r²SCAN. The HSE06 value comes from the same code and supercells as its levels, with no dispersion forces. The rev-vdW-DF2 value comes from single points in VASP on r²SCAN's structures and spins, at each charge within 0.5 eV of the lowest in r²SCAN. HSE06's and rev-vdW-DF2's formation energies haven't been checked against measurements. HSE06's value rests on elemental Pt, and a hybrid is poorly suited to a metal with partly filled d bands.", "r²SCAN": {"program": "VASP, shifted towards our DFT code", "charge": 0, "energy_eV": 7.43}, "HSE06": {"program": "our DFT code", "charge": 0, "energy_eV": 7.31, "by_charge_with_fermi_level_at_valence_band_top_eV": {"+2": 5.6, "+1": 5.99, "0": 7.31, "−1": 9.74, "−2": 12.97, "−3": 17.02}}, "rev-vdW-DF2": {"program": "VASP, shifted towards our DFT code", "charge": 0, "energy_eV": 7.43}, "agreement": {"on_the_sign": "they agree", "spread_eV": 0.12, "spread_as_percent_of_the_mean_size": 2}}, "explaining_quantities": {"about": "These are for the first supercell, and the charges that came out stable, except those whose energy is only an estimate. Each functional relaxes from the last one's structure, and stops once it's predicted to gain under 8 meV more (16 in r²SCAN, after its first step), so distances may be a few hundredths of an Å off its own minimum, or still the last one's. One k-point can split bonds that should be equal, by as much as 6% for a soft centre in a narrow gap, and so a splitting of that size doesn't show a real distortion. A guest's move off its site may be false too. Orbitals are Kohn–Sham ones at the supercell's one k-point, which misses the band edges, and count from that functional's own valence-band top with no correction for the cell's charge, so they aren't transition levels. The nearest atoms needn't all be bonded.", "host_band_edges_on_r²SCAN's_structure_with_the_mean_potentials_aligned": {"r²SCAN": {"valence_band_top_eV": 0.0, "conduction_band_bottom_eV": 3.81}, "HSE06": {"valence_band_top_eV": -0.63, "conduction_band_bottom_eV": 3.9}}, "host_static_permittivity_in_r²SCAN_principal_values": [8.3, 8.3, 9.5], "r²SCAN": {"moments_and_shares": "within VASP's atomic spheres", "nearest_atoms_of_the_replaced_atom_Å": {"N": [1.89, 1.92, 1.92, 1.92]}, "by_charge": {"+2": {"nearest_atoms_Å": {"N": [2.0, 2.01, 2.02, 2.02]}, "guest_off_its_site_Å": 0.01, "largest_move_of_a_host_atom_Å": 0.12, "the_cell's_moment_μB": 1, "moment_on_the_guest_μB": 0.42, "highest_filled_orbital": {"eV": 0.21, "percent_on_the_guest": 44}, "lowest_empty_orbital": {"eV": 0.8, "percent_on_the_guest": 50}}, "+1": {"nearest_atoms_Å": {"N": [2.03, 2.03, 2.12, 2.12]}, "guest_off_its_site_Å": 0.02, "largest_move_of_a_host_atom_Å": 0.19, "the_cell's_moment_μB": 2, "moment_on_the_guest_μB": 0.88, "highest_filled_orbital": {"eV": 0.6, "percent_on_the_guest": 47}, "lowest_empty_orbital": {"eV": 1.2, "percent_on_the_guest": 50}}, "0": {"nearest_atoms_Å": {"N": [2.13, 2.13, 2.13, 2.14]}, "guest_off_its_site_Å": 0.08, "largest_move_of_a_host_atom_Å": 0.25, "the_cell's_moment_μB": 3, "moment_on_the_guest_μB": 1.39, "highest_filled_orbital": {"eV": 0.96, "percent_on_the_guest": 47}, "lowest_empty_orbital": {"eV": 1.86, "percent_on_the_guest": 62}}, "-1": {"is_settled": false, "nearest_atoms_Å": {"N": [2.14, 2.2, 2.2, 2.24]}, "guest_off_its_site_Å": 0.16, "largest_move_of_a_host_atom_Å": 0.34, "the_cell's_moment_μB": 2, "moment_on_the_guest_μB": 1.02, "highest_filled_orbital": {"eV": 1.75, "percent_on_the_guest": 65}, "lowest_empty_orbital": {"eV": 2.39, "percent_on_the_guest": 67}}, "-2": {"nearest_atoms_Å": {"N": [2.07, 2.2, 2.22], "Al": [2.6]}, "guest_off_its_site_Å": 0.53, "largest_move_of_a_host_atom_Å": 0.51, "the_cell's_moment_μB": 1, "moment_on_the_guest_μB": 0.53, "highest_filled_orbital": {"eV": 1.77, "percent_on_the_guest": 56}, "lowest_empty_orbital": {"eV": 2.8, "percent_on_the_guest": 65}}, "-3": {"nearest_atoms_Å": {"N": [2.1, 2.11], "Al": [2.52, 2.69]}, "guest_off_its_site_Å": 0.72, "largest_move_of_a_host_atom_Å": 0.55, "the_cell's_moment_μB": 0, "highest_filled_orbital": {"eV": 1.84, "percent_on_the_guest": 51}, "lowest_empty_orbital": {"eV": 4.86, "percent_on_the_guest": 3}}}}, "HSE06": {"moments_and_shares": "Hirshfeld's and Voronoi's, in our DFT code", "nearest_atoms_of_the_replaced_atom_Å": {"N": [1.89, 1.92, 1.92, 1.92]}, "by_charge": {"+2": {"nearest_atoms_Å": {"N": [1.97, 1.98, 1.99, 1.99]}, "guest_off_its_site_Å": 0.01, "largest_move_of_a_host_atom_Å": 0.12, "the_cell's_moment_μB": 1, "moment_on_the_guest_μB": 0.43, "highest_filled_orbital": {"eV": 0.16, "percent_on_the_guest": 29}, "lowest_empty_orbital": {"eV": 1.73, "percent_on_the_guest": 37}}, "+1": {"nearest_atoms_Å": {"N": [1.99, 2.0, 2.1, 2.1]}, "guest_off_its_site_Å": 0.02, "largest_move_of_a_host_atom_Å": 0.17, "the_cell's_moment_μB": 2, "moment_on_the_guest_μB": 0.92, "highest_filled_orbital": {"eV": 0.55, "percent_on_the_guest": 32}, "lowest_empty_orbital": {"eV": 2.15, "percent_on_the_guest": 39}}, "0": {"nearest_atoms_Å": {"N": [2.11, 2.11, 2.11, 2.12]}, "guest_off_its_site_Å": 0.06, "largest_move_of_a_host_atom_Å": 0.22, "the_cell's_moment_μB": 3, "moment_on_the_guest_μB": 1.51, "highest_filled_orbital": {"eV": 0.95, "percent_on_the_guest": 33}, "lowest_empty_orbital": {"eV": 2.79, "percent_on_the_guest": 47}}, "-1": {"nearest_atoms_Å": {"N": [2.13, 2.18, 2.18, 2.2]}, "guest_off_its_site_Å": 0.14, "largest_move_of_a_host_atom_Å": 0.32, "the_cell's_moment_μB": 2, "moment_on_the_guest_μB": 1.12, "highest_filled_orbital": {"eV": 1.67, "percent_on_the_guest": 46}, "lowest_empty_orbital": {"eV": 3.38, "percent_on_the_guest": 52}}, "-2": {"nearest_atoms_Å": {"N": [2.06, 2.18, 2.19, 2.65]}, "guest_off_its_site_Å": 0.48, "largest_move_of_a_host_atom_Å": 0.47, "the_cell's_moment_μB": 1, "moment_on_the_guest_μB": 0.58, "highest_filled_orbital": {"eV": 1.85, "percent_on_the_guest": 41}, "lowest_empty_orbital": {"eV": 3.91, "percent_on_the_guest": 50}}, "-3": {"nearest_atoms_Å": {"N": [2.08, 2.08], "Al": [2.55, 2.69]}, "guest_off_its_site_Å": 0.71, "largest_move_of_a_host_atom_Å": 0.52, "the_cell's_moment_μB": 0, "highest_filled_orbital": {"eV": 2.02, "percent_on_the_guest": 36}, "lowest_empty_orbital": {"eV": 5.64, "percent_on_the_guest": 2}}}}, "DD-RSH-CAM": {"moments_and_shares": "Hirshfeld's and Voronoi's, in our DFT code", "nearest_atoms_of_the_replaced_atom_Å": {"N": [1.89, 1.92, 1.92, 1.92]}, "by_charge": {"+3": {"nearest_atoms_Å": {"N": [1.9, 1.92, 1.92, 1.95]}, "guest_off_its_site_Å": 0.04, "largest_move_of_a_host_atom_Å": 0.12, "the_cell's_moment_μB": 0, "highest_filled_orbital": {"eV": -0.32, "percent_on_the_guest": 0}, "lowest_empty_orbital": {"eV": 2.25, "percent_on_the_guest": 35}}, "+2": {"nearest_atoms_Å": {"N": [1.97, 1.98, 1.99, 1.99]}, "guest_off_its_site_Å": 0.02, "largest_move_of_a_host_atom_Å": 0.11, "the_cell's_moment_μB": 1, "moment_on_the_guest_μB": 0.43, "highest_filled_orbital": {"eV": 0.08, "percent_on_the_guest": 27}, "lowest_empty_orbital": {"eV": 2.58, "percent_on_the_guest": 37}}, "+1": {"nearest_atoms_Å": {"N": [1.98, 1.99, 2.11, 2.11]}, "guest_off_its_site_Å": 0.04, "largest_move_of_a_host_atom_Å": 0.17, "the_cell's_moment_μB": 2, "moment_on_the_guest_μB": 0.94, "highest_filled_orbital": {"eV": 0.38, "percent_on_the_guest": 28}, "lowest_empty_orbital": {"eV": 3.03, "percent_on_the_guest": 38}}, "0": {"nearest_atoms_Å": {"N": [2.11, 2.11, 2.11, 2.12]}, "guest_off_its_site_Å": 0.04, "largest_move_of_a_host_atom_Å": 0.22, "the_cell's_moment_μB": 3, "moment_on_the_guest_μB": 1.56, "highest_filled_orbital": {"eV": 0.79, "percent_on_the_guest": 29}, "lowest_empty_orbital": {"eV": 3.79, "percent_on_the_guest": 48}}, "-1": {"nearest_atoms_Å": {"N": [2.14, 2.19, 2.19, 2.19]}, "guest_off_its_site_Å": 0.12, "largest_move_of_a_host_atom_Å": 0.32, "the_cell's_moment_μB": 2, "moment_on_the_guest_μB": 1.2, "highest_filled_orbital": {"eV": 1.67, "percent_on_the_guest": 43}, "lowest_empty_orbital": {"eV": 4.42, "percent_on_the_guest": 53}}, "-2": {"nearest_atoms_Å": {"N": [2.08, 2.18, 2.2, 2.67]}, "guest_off_its_site_Å": 0.47, "largest_move_of_a_host_atom_Å": 0.46, "the_cell's_moment_μB": 1, "moment_on_the_guest_μB": 0.64, "highest_filled_orbital": {"eV": 1.8, "percent_on_the_guest": 41}, "lowest_empty_orbital": {"eV": 5.02, "percent_on_the_guest": 51}}, "-3": {"nearest_atoms_Å": {"N": [2.08, 2.08], "Al": [2.54, 2.69]}, "guest_off_its_site_Å": 0.74, "largest_move_of_a_host_atom_Å": 0.53, "the_cell's_moment_μB": 0, "highest_filled_orbital": {"eV": 2.11, "percent_on_the_guest": 37}, "lowest_empty_orbital": {"eV": 6.42, "percent_on_the_guest": 2}}}}}, "structure": {"host": {"relaxed_in": "r²SCAN", "relaxed_by": "our DFT code", "cell": {"a": 10.17, "b": 6.315, "c": 7.464, "beta": 132.77}, "sites": [["In", "2a", 0, 0, 0], ["Al", "2a", 0.0872, 0, 0.6678], ["Al", "2a", 0.5008, 0, 0.0076], ["Al", "2a", 0.5767, 0, 0.6676], ["Al", "4b", 0.2497, 0.2528, 0.5039], ["Al", "4b", 0.3373, 0.2498, 0.1753], ["N", "2a", 0.2086, 0, 0.0022], ["N", "2a", 0.277, 0, 0.6695], ["N", "2a", 0.6919, 0, 0.0059], ["N", "2a", 0.7506, 0, 0.6437], ["N", "4b", 0.0273, 0.2674, 0.1858], ["N", "4b", 0.439, 0.2528, 0.5054]], "starting_structure": "an ordered model of a disordered alloy, made by putting other elements into a structure from the Materials Project or the Crystallography Open Database and relaxing it with the learned potential PET-OMat"}, "defect_in_r²SCAN": {"supercell_vectors_Å": [[-5.07, 6.315, 5.478], [5.07, 6.315, -5.478], [-5.1, 6.315, -5.481]], "the_16_nearest_atoms_from_the_guest_by_charge_Å": {"+2": [["N", -0.43, 0.0, 1.96], ["N", 2.01, 0.0, 0.08], ["N", -0.74, -1.61, -0.97], ["N", -0.74, 1.61, -0.97], ["Al", 2.52, 1.65, -0.92], ["Al", 2.52, -1.65, -0.92], ["In", -2.59, 0.0, 1.84], ["Al", -0.02, -1.57, -2.78], ["Al", -0.02, 1.57, -2.78], ["Al", 2.53, 0.0, 1.97], ["Al", -0.09, 3.21, 0.03], ["Al", -0.09, -3.21, 0.03], ["Al", -2.69, -1.57, -0.91], ["Al", -2.69, 1.57, -0.91], ["Al", 0.01, 1.65, 2.84], ["Al", 0.01, -1.65, 2.84]], "+1": [["N", -0.46, 0.0, 1.97], ["N", 2.03, 0.0, 0.03], ["N", -0.76, 1.7, -1.01], ["N", -0.76, -1.71, -1.01], ["Al", 2.5, 1.64, -0.93], ["Al", 2.5, -1.64, -0.93], ["In", -2.6, 0.0, 1.8], ["Al", 2.52, 0.0, 1.92], ["Al", -0.04, 1.59, -2.78], ["Al", -0.04, -1.59, -2.78], ["Al", -0.11, 3.2, -0.01], ["Al", -0.11, -3.2, -0.01], ["Al", -2.66, 1.58, -0.94], ["Al", -2.66, -1.59, -0.94], ["Al", -0.01, 1.64, 2.81], ["Al", -0.01, -1.64, 2.81]], "0": [["N", -0.82, 1.74, -0.93], ["N", -0.82, -1.74, -0.93], ["N", 2.13, 0.0, 0.11], ["N", -0.54, 0.0, 2.07], ["Al", 2.48, 1.62, -0.84], ["Al", 2.48, -1.62, -0.84], ["Al", -0.08, -1.6, -2.66], ["Al", -0.08, 1.6, -2.66], ["Al", 2.49, 0.0, 1.98], ["Al", -0.14, 3.19, 0.07], ["Al", -0.14, -3.19, 0.07], ["In", -2.63, 0.0, 1.88], ["Al", -2.7, -1.58, -0.85], ["Al", -2.7, 1.58, -0.85], ["Al", -0.06, 1.61, 2.88], ["Al", -0.06, -1.61, 2.88]], "-1, not settled": [["N", 2.13, 0.0, 0.2], ["N", -0.95, -1.75, -0.93], ["N", -0.95, 1.75, -0.93], ["N", -0.58, 0.0, 2.16], ["Al", 2.39, 1.6, -0.78], ["Al", 2.39, -1.6, -0.78], ["Al", -0.17, 1.59, -2.61], ["Al", -0.17, -1.59, -2.61], ["Al", -0.24, 3.15, 0.1], ["Al", -0.24, -3.15, 0.1], ["Al", 2.42, 0.0, 2.04], ["In", -2.64, 0.0, 1.88], ["Al", -2.78, -1.58, -0.83], ["Al", -2.79, 1.57, -0.83], ["Al", -0.13, -1.6, 2.92], ["Al", -0.13, 1.6, 2.93]], "-2": [["N", -0.94, 1.4, -1.2], ["N", -0.48, -0.57, 2.07], ["N", 2.15, -0.57, 0.07], ["Al", -0.13, 2.6, -0.02], ["N", -0.85, -2.31, -1.04], ["Al", 2.39, 1.06, -0.88], ["Al", -0.04, 1.07, 2.75], ["Al", -0.08, 1.08, -2.78], ["Al", -2.73, 1.06, -0.96], ["In", -2.53, -0.53, 1.73], ["Al", 2.47, -0.54, 1.9], ["N", 1.77, 2.68, -0.16], ["N", -0.71, 2.66, 1.85], ["Al", 2.44, -2.13, -0.9], ["N", 1.8, 1.18, -2.67], ["Al", -0.11, -2.12, -2.69]], "-3": [["N", -0.53, -1.35, -1.52], ["N", -0.18, 0.68, 1.99], ["Al", 0.2, -2.5, -0.25], ["Al", 0.28, -1.0, 2.48], ["In", -2.23, 0.58, 1.45], ["Al", -2.3, -0.94, -1.16], ["N", -0.51, 2.37, -1.29], ["N", 2.68, 0.61, -0.22], ["N", -0.37, -2.65, 1.63], ["Al", 2.77, -0.99, -1.15], ["Al", 0.29, -1.02, -3.07], ["N", -3.16, 0.63, -0.46], ["Al", 2.79, 0.61, 1.63], ["N", 2.1, -2.58, -0.41], ["Al", -2.32, 2.16, -1.19], ["Al", 0.31, 2.26, 2.6]]}}}, "notes": {"on all the methods": ["Charges from +3 to −3 were calculated, in a supercell of 64 atoms whose images lie 9.8 Å apart. There, at one mean-value k-point, away from Γ, VASP relaxed 182 defect structures with PBEsol, and then, with r²SCAN, the best at each charge that the defect held. A relaxation stops, often at its first step in the second functional, once it is predicted to gain under 4 meV more in the first or 8 meV in the second (16 after its first step), and that gain is counted. One that runs out of steps may have up to 50 meV left. The size correction (after Kumagai and Oba) uses a static permittivity of 8.3 to 9.5 by axis. Of the structures in PBEsol, 44 began from random distortions on the reported site, at charges of +3, +2, +1, 0, −1, −2 and −3. Where PBEsol left other forms near the best there, the lowest few were relaxed in r²SCAN too. Last, six in PBEsol began from the best structure of a nearby charge. That stage, with its finds carried to nearby charges, lowered the first supercell's own state by 0.11 eV at −3. Since the first supercell's size can decide between close structures, five more of them, at charges of −2 and −3, were relaxed in r²SCAN in a larger one too. No clearly lower state came of that. Each of three sites of Al had its own search through the charges. The numbers here are for the site Al1, on which the defect costs least in r²SCAN, to within 0.05 eV, at a charge of 0. Of the five sites that Al has, only three were calculated.", "The levels on the other sites are only for information, and are from r²SCAN's energies in the first supercell, counted from HSE06's valence-band top. On Al4 it costs 0.28 eV more in mid-gap, and has (+3/+2) at 0.06 eV; (+2/+1) at 0.96 eV; (+1/0) at 1.74 eV; (0/−1) at 2.61 eV; (−1/−2) at 3.44 eV; (−2/−3) at 4.08 eV. On Al5 it costs 0.11 eV more in mid-gap, and has (+2/+1) at 0.69 eV; (+1/0) at 1.69 eV; (0/−1) at 2.49 eV; (−1/−2) at 3.33 eV; (−2/−3) at 3.88 eV.", "Only the nearest neighbours are listed, so longer bonds may be left out.", "An element's sites are numbered in the order in which the structure lists them.", "Every value leaves out spin–orbit coupling, which in r²SCAN hardly changes the host's gap. It is strong in the 5d shell of Pt, so any level or spin that involves that shell is less sure.", "The host was relaxed with its symmetry kept. On a coarser k-mesh that both codes took, VASP's gap with the supercell's PAW files differs from our DFT code's in HSE06 by −0.011 eV (−0.2%), and in DD-RSH-CAM by −0.041 eV (−0.8%). The conduction-band bottom is set by our DFT code's gap, so depths below it from VASP's cells would change by as much against VASP's own.", "DD-RSH-CAM's share of exact exchange comes from the electronic permittivity in r²SCAN, and wasn't made self-consistent. Fitted to the screening in the random-phase approximation on r²SCAN's bands, its inverse range is 1.43 Å⁻¹.", "The search can still miss a lower structure. In 91 settled defects of a random sample, twelve further random starting structures at each charge that they held lowered the least energy at some Fermi level by over 0.1 eV in 11, in r²SCAN's first supercell. The median of those falls was 0.4 eV (17% of the gap), and the largest 1.9 eV. Counting unstable charges too, 27 of 424 states fell by over 0.1 eV. This record's values include no such further random structures.", "At a charge of −3, the stage with random starts replaced the search's earlier state, for a gain of under 0.5 eV. That earlier state may not have gone on to any larger supercell or hybrid, where it could be the lower. ", "To scale any error here, 0.1 eV is 2.2% of this crystal's gap in HSE06. The tests and other runs of ours that the methods' notes cite mostly used earlier builds of the programs."], "on r²SCAN": ["Aligned by the mean electrostatic potential, HSE06's valence-band top lies 0.63 eV below r²SCAN's, and its conduction-band bottom 0.09 eV above r²SCAN's, whose gap is 3.81 eV with the supercell's settings. Unless it is said below, a deep level stays put while those edges move, so its depth changes by that edge's shift.", "With r²SCAN, VASP also relaxed the states that are stable or nearly so in a larger supercell, of 128 atoms whose images lie 12.0 Å apart, and corrected them likewise. That changed their energies by +0.07 eV at +3, +0.08 eV at +2, 0.00 eV at +1, +0.03 eV at 0, +0.05 eV at −1, +0.13 eV at −2 and +0.27 eV at −3. The results include those changes, while the structures and the relaxation that follows a capture are the first cell's. Any other charge takes the change of the nearest one that was repeated. Counting from the valence-band top, the first cell alone gave (+2/+1) at 0.68 eV; (+1/0) at 1.49 eV; (0/−1) at 2.63 eV; (−1/−2) at 3.22 eV; (−2/−3) at 3.97 eV. A still larger cell might move (−2/−3) by up to as much again, either way.", "At a charge of +1, with two unpaired electrons and 55% of the atoms' spin on one Pt, it has 4 N at 2.03 to 2.12 Å, where Al had 4 N at 1.89 to 1.92 Å. At a charge of 0, with three unpaired electrons and 58% of the atoms' spin on one Pt, it has 4 N at 2.13 Å, where Al had 4 N at 1.89 to 1.92 Å. At a charge of +2, with one unpaired electron and 52% of the atoms' spin on one Pt, it has 4 N at 2.01 Å, where Al had 4 N at 1.89 to 1.92 Å. At a charge of −1, with two unpaired electrons and 63% of the atoms' spin on one Pt, it has 4 N at 2.14 to 2.24 Å, where Al had 4 N at 1.89 to 1.92 Å. At a charge of −2, with one unpaired electron and 63% of the atoms' spin on one Pt, it has 3 N at 2.07 to 2.22 Å, where Al had 4 N at 1.89 to 1.92 Å (of which 1 N is now 2.68 Å away), and lies 0.5 Å off the site.", "By these energies the crystal can't form from N₂ at 1000 K and 1 bar (−1.03 eV for N), so, of the growths that its competing phases allow, the one that needs the least of that gas is taken, whether or not it is the best. These energies put the crystal 45 meV per atom above its competing phases of other formulas, so it is taken as level with them, which narrows the chemical potentials' range or fixes them.", "At a charge of −1 the defect can capture a hole from the valence-band top, which frees 2.64 eV. The atoms then move, by 1.6 amu^½ Å in mass-weighted distance, and give 0.54 eV to phonons, so the emission peaks at 2.11 eV. Of that relaxation, 0.22 eV is the correction for the cell's size, mostly for the ions' polarisation beyond it. The motion and its forces are only those within the cell. By the forces that set off that motion, the phonons' mean energy is 70 meV, and so the Huang–Rhys factor is 7.6. That makes the band 0.46 eV wide at half its height in the cold, and 0.49 eV at 300 K. The two states' parabolas cross 2.1 eV up, which is the classical barrier to capture without light. Any error in HSE06's gap passes into these energies. Stiff modes rule the phonons' mean energy, so the Huang–Rhys factor is a lower bound. This isn't the light of a transition within Pt's own d or f shells, which wasn't calculated. In our tests of an earlier version of this method in GaN, emission peaks were 0.15 to 0.9 eV too low, or 4 to 26% of its gap.", "Where Pt has a partly filled d or f shell, its levels are less sure, since r²SCAN misplaces such a shell. The spin isn't settled, since in the first supercell, with no unpaired electrons the charge of −1 lies only about 0.04 eV higher than with two.", "At a charge of +3, where it isn't stable, the last carriers may be the band's own, which only so small a cell holds near the defect. The size correction reaches 2.4 eV in the first supercell, so the energy at a charge of +3 and −3 is less sure. The level (+2/+1) lies inside r²SCAN's own valence band, and would leave the gap if it moved with that edge to HSE06's. Its structure at a charge of −3 isn't described here, and may differ by bonds that are broken or made. HSE06 often makes so wide a gap too narrow, by a few tenths of an eV or, in the widest, by over 2 eV, so levels may lie further from one edge or both than is given, and one just inside the true gap may be missed. The edges' error also passes into the formation energies of charged states, and of those with a shallow or localised carrier.", "The chemical potentials rest on energies at 0 K in r²SCAN, by our DFT code, of the elements, the host and any competing phases, each relaxed within its symmetry and searched for lower magnetic states in small cells. Those phases were picked from lists of known and predicted crystals by earlier calculations and learned potentials' estimates, so one may have been missed. Unmeasured cells that seem to be only the host with a little of the guest weren't counted.", "The potentials depend on a compound of which our lists have no measured structure. If it isn't really so stable, the defect would usually cost less."], "on HSE06": ["Our DFT code then relaxed the perfect cell and ten of the defect's structures in HSE06, on the same lattice. The perfect cell's atoms moved by up to 0.01 Å, which gained 0.01 eV, and the defect's structures were given the same moves beforehand. The valence-band top and the gap of 4.54 eV are HSE06's by our DFT code for the crystal's own cell, whose atoms were relaxed likewise, but on a k-mesh and with its symmetry kept. That widened the gap by 0.01 eV.", "At each structure's end our DFT code searched for a lower electronic state, with the net spin free. The atoms were held in that search, so it can miss a state that is lower only once they have moved. For the states that count it found none more than 0.03 eV lower.", "With r²SCAN, VASP also relaxed the states that are stable or nearly so in a larger supercell, of 128 atoms whose images lie 12.0 Å apart, and corrected them likewise. That changed their energies by +0.07 eV at +3, +0.08 eV at +2, 0.00 eV at +1, +0.03 eV at 0, +0.05 eV at −1, +0.13 eV at −2 and +0.27 eV at −3. HSE06 wasn't run in that cell, and its energies at those charges are given the same changes. A still larger cell might move a level by up to as much again, either way. Any other charge takes the change of the nearest one that was repeated.", "As the Fermi level rises through the gap, the defect's charge goes from +2 to +1, then 0, then −1, then −2, then −3. (+2/+1) lies 0.39 eV above the valence-band top and 4.15 eV below the conduction-band bottom. (+1/0) lies 1.32 eV above the valence-band top and 3.22 eV below the conduction-band bottom. (0/−1) lies 2.44 eV above the valence-band top and 2.10 eV below the conduction-band bottom. (−1/−2) lies 3.22 eV above the valence-band top and 1.32 eV below the conduction-band bottom. (−2/−3) lies 4.05 eV above the valence-band top and 0.49 eV below the conduction-band bottom.", "Counting from the valence-band top, the study from r²SCAN's energies, in HSE06's gap of 4.53 eV on r²SCAN's structure, has (+2/+1) at 0.61 eV; (+1/0) at 1.52 eV; (0/−1) at 2.64 eV; (−1/−2) at 3.30 eV; (−2/−3) at 4.11 eV.", "At a charge of +1, with two unpaired electrons and 46% of the atoms' spin on one Pt, it has 4 N at 1.99 to 2.10 Å, where Al had 4 N at 1.89 to 1.92 Å. At a charge of +2, with one unpaired electron and 43% of the atoms' spin on one Pt, it has 4 N at 1.98 Å, where Al had 4 N at 1.89 to 1.92 Å. At a charge of 0, with three unpaired electrons and 50% of the atoms' spin on one Pt, it has 4 N at 2.11 Å, where Al had 4 N at 1.89 to 1.92 Å. At a charge of −1, with two unpaired electrons and 56% of the atoms' spin on one Pt, it has 4 N at 2.13 to 2.20 Å, where Al had 4 N at 1.89 to 1.92 Å. At a charge of −2, with one unpaired electron and 58% of the atoms' spin on one Pt, it has 3 N at 2.06 to 2.19 Å, where Al had 4 N at 1.89 to 1.92 Å (of which 1 N is now 2.65 Å away), and lies 0.5 Å off the site.", "The defect's own relaxation in HSE06 gained 0.06 eV at +3, 0.04 eV at +2, 0.03 eV at +1, 0.02 eV at 0, 0.02 eV at −1, 0.03 eV at −2 and 0.02 eV at −3.", "At a charge of −1 the defect can capture a hole from the valence-band top, which frees 2.44 eV. The atoms then move, by 1.6 amu^½ Å in mass-weighted distance, and give 0.55 eV to phonons, so the emission peaks at 1.89 eV. Of that relaxation, 0.22 eV is the correction for the cell's size, mostly for the ions' polarisation beyond it. The motion and its forces are only those within the cell. By the forces that set off that motion, the phonons' mean energy is 74 meV, and so the Huang–Rhys factor is 7.4. That makes the band 0.47 eV wide at half its height in the cold, and 0.50 eV at 300 K. The two states' parabolas cross 1.6 eV up, which is the classical barrier to capture without light. Any error in HSE06's gap passes into these energies. Stiff modes rule the phonons' mean energy, so the Huang–Rhys factor is a lower bound. This isn't the light of a transition within Pt's own d or f shells, which wasn't calculated. This hybrid's light, as it's calculated here, wasn't checked against measurement.", "Where Pt has a partly filled d or f shell, its levels are less sure, since its starting structures and spins come from semilocal functionals, and a hybrid too can misplace such a shell.", "HSE06 often makes so wide a gap too narrow, by a few tenths of an eV or, in the widest, by over 2 eV, so levels may lie further from one edge or both than is given, and one just inside the true gap may be missed."], "on DD-RSH-CAM": ["Our DFT code then relaxed the perfect cell and ten of the defect's structures in DD-RSH-CAM, on the same lattice. The perfect cell's atoms moved by up to 0.01 Å, which gained 0.01 eV, and the defect's structures were given the same moves beforehand. The valence-band top and the gap of 5.22 eV are DD-RSH-CAM's by our DFT code for the crystal's own cell, whose atoms were relaxed likewise, but on a k-mesh and with its symmetry kept. That widened the gap by 0.01 eV. DD-RSH-CAM's share of exact exchange falls from 100% at short range to 22% at long range, which is the inverse of the crystal's electronic permittivity, and is half way between at 0.3 Å.", "At each structure's end our DFT code searched for a lower electronic state, with the net spin free. The atoms were held in that search, so it can miss a state that is lower only once they have moved. For the states that count it found none more than 0.03 eV lower.", "With r²SCAN, VASP also relaxed the states that are stable or nearly so in a larger supercell, of 128 atoms whose images lie 12.0 Å apart, and corrected them likewise. That changed their energies by +0.07 eV at +3, +0.08 eV at +2, 0.00 eV at +1, +0.03 eV at 0, +0.05 eV at −1, +0.13 eV at −2 and +0.27 eV at −3. DD-RSH-CAM wasn't run in that cell, and its energies at those charges are given the same changes. A still larger cell might move a level by up to as much again, either way. Any other charge takes the change of the nearest one that was repeated.", "As the Fermi level rises through the gap, the defect's charge goes from +3 to +2, then +1, then 0, then −1, then −2, then −3. (+3/+2) lies 0.07 eV above the valence-band top and 5.15 eV below the conduction-band bottom. (+2/+1) lies 0.71 eV above the valence-band top and 4.51 eV below the conduction-band bottom. (+1/0) lies 1.66 eV above the valence-band top and 3.56 eV below the conduction-band bottom. (0/−1) lies 2.94 eV above the valence-band top and 2.28 eV below the conduction-band bottom. (−1/−2) lies 3.76 eV above the valence-band top and 1.45 eV below the conduction-band bottom. (−2/−3) lies 4.61 eV above the valence-band top and 0.61 eV below the conduction-band bottom.", "Counting from the valence-band top, the study from r²SCAN's energies, in HSE06's gap of 4.5 eV, has (+2/+1) at 0.61 eV; (+1/0) at 1.52 eV; (0/−1) at 2.64 eV; (−1/−2) at 3.30 eV; (−2/−3) at 4.11 eV. That puts (+2/+1) 3.92 eV, (+1/0) 3.01 eV, (0/−1) 1.89 eV, (−1/−2) 1.23 eV and (−2/−3) 0.42 eV below HSE06's conduction-band bottom.", "At a charge of +1, with two unpaired electrons and 47% of the atoms' spin on one Pt, it has 4 N at 1.98 to 2.11 Å, where Al had 4 N at 1.89 to 1.92 Å. At a charge of +2, with one unpaired electron and 43% of the atoms' spin on one Pt, it has 4 N at 1.98 Å, where Al had 4 N at 1.89 to 1.92 Å. At a charge of 0, with three unpaired electrons and 52% of the atoms' spin on one Pt, it has 4 N at 2.12 Å, where Al had 4 N at 1.89 to 1.92 Å. At a charge of +3, it has 4 N at 1.90 to 1.95 Å, where Al had 4 N at 1.89 to 1.92 Å. At a charge of −1, with two unpaired electrons and 60% of the atoms' spin on one Pt, it has 4 N at 2.14 to 2.19 Å, where Al had 4 N at 1.89 to 1.92 Å.", "The defect's own relaxation in DD-RSH-CAM gained 0.08 eV at +3, 0.05 eV at +2, 0.03 eV at +1, 0.02 eV at 0, 0.02 eV at −1, 0.04 eV at −2 and 0.03 eV at −3.", "At a charge of −1 the defect can capture a hole from the valence-band top, which frees 2.94 eV. The atoms then move, by 1.6 amu^½ Å in mass-weighted distance, and give 0.56 eV to phonons, so the emission peaks at 2.37 eV. Of that relaxation, 0.23 eV is the correction for the cell's size, mostly for the ions' polarisation beyond it. The motion and its forces are only those within the cell. By the forces that set off that motion, the phonons' mean energy is 75 meV, and so the Huang–Rhys factor is 7.5. That makes the band 0.48 eV wide at half its height in the cold, and 0.51 eV at 300 K. The two states' parabolas cross 2.5 eV up, which is the classical barrier to capture without light. Any error in DD-RSH-CAM's gap passes into these energies. Stiff modes rule the phonons' mean energy, so the Huang–Rhys factor is a lower bound. This isn't the light of a transition within Pt's own d or f shells, which wasn't calculated. This hybrid's light, as it's calculated here, wasn't checked against measurement.", "Where Pt has a partly filled d or f shell, its levels are less sure, since its starting structures and spins come from semilocal functionals, and a hybrid too can misplace such a shell. That near the valence-band top, and at so high a charge, (+3/+2) may not lie in the gap at all, given the error of the correction for the cell's size."]}, "run_times": ["HSE06 single point, with a search for lower states, in our DFT code, 2 runs (64 atoms): 89 to 149 s each on 8 vCPUs (AMD EPYC).", "HSE06 relaxation, with a search for lower states, in our DFT code, 11 runs (64 atoms): 68 to 2,487 s each on 8 vCPUs (AMD EPYC, Intel Xeon).", "HSE06 band edges of the host in our DFT code (16 atoms): 20 s on 16 vCPUs (AMD EPYC).", "HSE06 relaxation of the host's own cell in our DFT code (16 atoms): 82 s on 8 vCPUs (Intel Xeon).", "HSE06 band edges of the host in our DFT code (16 atoms): 69 s on 8 vCPUs (Intel Xeon).", "DD-RSH-CAM single point, with a search for lower states, in our DFT code, 2 runs (64 atoms): 201 to 270 s each on 8 vCPUs (AMD EPYC).", "DD-RSH-CAM relaxation, with a search for lower states, in our DFT code, 11 runs (64 atoms): 85 to 2,164 s each on 8 vCPUs (AMD EPYC, Intel Xeon).", "DD-RSH-CAM band edges of the host in our DFT code (16 atoms): 29 s on 16 vCPUs (AMD EPYC).", "DD-RSH-CAM relaxation of the host's own cell in our DFT code (16 atoms): 123 s on 8 vCPUs (Intel Xeon).", "DD-RSH-CAM band edges of the host in our DFT code (16 atoms): 55 s on 8 vCPUs (Intel Xeon).", "HSE06 single point of a reference in our DFT code, 2 runs (1 atoms): 12 to 16 s each on 8 vCPUs (AMD EPYC).", "r²SCAN single point, with a search for lower states, in our DFT code, 7 runs (64 atoms): 39 to 169 s each on 8 vCPUs (AMD EPYC, Intel Xeon).", "r²SCAN single point of a reference in our DFT code, 2 runs (1 atoms): 3 s each on 8 vCPUs (AMD EPYC).", "G₀W₀ of the host in our DFT code (16 atoms): 15 s on 16 vCPUs (AMD EPYC).", "G₀W₀ of a doped supercell in our DFT code (64 atoms): 195 s on 16 vCPUs (Intel Xeon)."]}